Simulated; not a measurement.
{"formula": "SrLaAsS", "space_group": "R3m", "property": "Bader charges", "method": {"name": "r²SCAN+rVV10, with Bader's analysis of the density", "program": "our DFT code", "known_error": "In our tests on over 100 crystals, our DFT code's and VASP's mean charges of an element differed by 0.01 e in the median, and by about 0.3 e at most, in perchlorates, where our DFT code's match a calculation with all the electrons."}, "notes": ["A Bader charge is not an oxidation state: in a salt it's usually smaller, and in an alloy it also counts how the atoms share the space.", "Our own script averages the atoms' charges, and gives any maximum of the density on a bond between two like atoms of a non-metal or metalloid to those atoms."], "caution": "The crystal's structure or ground state is in some doubt; see the notes after the results.", "structure": {"cell": {"a": 4.339, "c": 21.114}, "sites": [["Sr", "3a", 0, 0, 0], ["La", "3a", 0, 0, 0.4989], ["As", "3a", 0, 0, 0.7552], ["S", "3a", 0, 0, 0.2475]], "relaxed_in": "r²SCAN+rVV10", "starting_structure": "a calculated one from the Alexandria database"}, "values": {"mean_charges_e": {"Sr": 1.47, "La": 1.76, "As": -1.77, "S": -1.46}, "mean_basin_volumes_Å3": {"Sr": 19.6, "La": 22.6, "As": 38.5, "S": 34.1}}, "ground_state": {"method": "r²SCAN+rVV10", "program": "our DFT code", "energy_above_hull_meV_per_atom": 75, "magnetic_order": "none"}, "notes_on_the_results": {"notes": ["The remaining notes are on the crystal's structure and ground state.", "At its size, the gap in r²SCAN+rVV10 is typically 20 to 40% too narrow, by our tests, and can be under half the real one."]}, "run_times": {"this_property": ["Our DFT code, r²SCAN+rVV10 single point with Bader charges (4 atoms, 392 k-points): 13 s on 4 vCPUs (AMD EPYC)."]}}